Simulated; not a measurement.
{"formula": "Sc3CoGa", "space_group": "Fmmm", "property": "orbital make-up of the electronic states", "method": {"name": "r²SCAN, with Löwdin's projections of the states", "program": "our DFT code", "known_error": "In our tests on 61 crystals, our DFT code and VASP agreed within 0.05 eV on a centre and 1 point on a share nine times in ten, but another choice of orbitals often changes a share by 10 to 60% of itself, and typically moves a centre by 0.1 eV, or by 0.3 for an early metal's d and 0.7 for a metal's p."}, "notes": ["Our DFT code projects the states on free atoms' orbitals, made orthogonal by Löwdin's method, and our own script averages over energy, so counts and shares are approximate.", "A shell's centre is the mean energy of the middle 80% of its filled states, over all its element's atoms, and its marks are the means around their 10% and 90% points. Its count includes its share of the bonds, so a formally empty shell has one too.", "Energies are from the Fermi level, and states are counted down to −12 eV, or −17 for Sc 3d, Ga 4s and Ga 4p. A shell may have gaps between its marks, so its centre is a mean and needn't be a level. Weight in a distant band can pull a mark far out, and the centre too.", "Densities of states are of both spins, and are converged to about 5%, except beside narrow peaks and in dips. Those at the Fermi level are averaged over about 0.1 eV, so beside a steep edge they take in its tail.", "The rest of the states lies in shells that aren't named, such as most elements' outer s, or in no orbital, as between the atoms. Most metals' empty p shells aren't projected on, so their neighbours' counts and shares take in part of that weight.", "The d shell of Sc is wide enough to take in part of the neighbours' states, so its weight in the filled states and at the Fermi level can be too high.", "The remaining notes are on the crystal's structure and ground state.", "r²SCAN puts the magnetic metals Cr, Fe and Co too low in energy beside many of their compounds, so one that has been made can seem unstable, most of all where that element is among its competing phases.", "r²SCAN can give a metal moments that are too large, or that the real one lacks, and can choose the wrong order."], "structure": {"cell": {"a": 5.976, "b": 8.54, "c": 14.766}, "sites": [["Sc", "8i", 0, 0, 0.1985], ["Sc", "16m", 0, 0.1902, 0.3941], ["Co", "8f", 0.25, 0.25, 0.25], ["Ga", "8g", 0.1994, 0, 0]], "relaxed_in": "r²SCAN", "starting_structure": "a calculated one from the Alexandria database"}, "values": {"filled_shells": {"Sc 3d": {"electrons_per_atom": 1.9, "centre_eV": -1.66, "lower_mark_eV": -3.7, "upper_mark_eV": -0.3}, "Co 3d": {"electrons_per_atom": 7.9, "centre_eV": -1.92, "lower_mark_eV": -2.7, "upper_mark_eV": -1.0}, "Ga 4s": {"electrons_per_atom": 1.2, "centre_eV": -6.71, "lower_mark_eV": -8.4, "upper_mark_eV": -3.2}, "Ga 4p": {"electrons_per_atom": 2.7, "centre_eV": -2.47, "lower_mark_eV": -5.6, "upper_mark_eV": -0.7}}, "states_at_the_fermi_level_per_eV_per_atom": 0.74, "mean_states_per_eV_per_atom_in_ranges_from_the_fermi_level": {"−1.5 to 0 eV": 0.84, "−0.3 to 0 eV": 0.64, "0 to 0.3 eV": 0.8, "0 to 1.5 eV": 1.11}, "shares_at_the_fermi_level_percent": {"Sc 3d": 65, "Co 3d": 10, "Ga 4p": 9, "Ga 4s": 1, "the rest": 15}, "states_at_the_fermi_level_per_eV_per_atom_of_its_element": {"Sc 3d": 0.8, "Co 3d": 0.38, "Ga 4s": 0.026, "Ga 4p": 0.33}}, "ground_state": {"method": "r²SCAN", "program": "our DFT code", "energy_above_hull_meV_per_atom": 127, "magnetic_order": "antiferromagnetic"}, "notes_on_the_results": {"notes": ["Within 1.5 eV of the Fermi level the density of states, per eV and atom and averaged over about 0.1 eV, is highest (1.54) at the upper end of that range. Within 1.5 eV of the Fermi level it is lowest (0.52) at −0.40 eV.", "The remaining notes are on the crystal's structure and ground state.", "The crystal's relaxation began in space group C2/m with 10 atoms in the primitive cell, and ended within 0.03 Å of the higher symmetry of space group Fmmm."]}, "run_times": {"this_property": ["Our DFT code, r²SCAN single point with density of states (20 atoms, 196 k-points, 1,152-point k-mesh for the density of states, spin-polarised): 4.8 min on 16 vCPUs (AMD EPYC)."]}}